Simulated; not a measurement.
{"film": "amorphous In–Ga–Zn oxide (In:Ga:Zn = 2:3:1)", "defect": "one added H", "method": "Plane-wave PAW DFT in VASP 6.6.1, with the potentials In_d, Ga_d_GW, Zn, O and H, at 450 eV, in a periodic amorphous cell of about 72 metal atoms, made self-consistent at the one k-point (¼, ¼, ¼). Each run begins with a rough one in PBEsol, which in a charged cell gives a BRMIX warning, as it starts from neutral atoms. Every run is a single point at a structure that r²SCAN relaxed in our DFT code, in a cell that a learned potential had quenched. A defect's structure is a minimum from a search about one site. It needn't be the lowest there, nor its charge the stable one. The cell has one defect for about 100 O, and a uniform background cancels any charge. Its O are matched to the perfect film's by the least movement, which also names any vacant site, and a distance from the defect is from the nearest of that site and its H. r²SCAN and LAK are meta-GGAs, and HSE06 is a screened hybrid. A quadrupole coupling, as NMR sees it, is C_Q = eQV_zz/h, where V_zz is the largest principal value in size of the electric field gradient at the nucleus, with the atoms at rest and no spin. η is that tensor's asymmetry, from 0 to 1, and near 1 the sign of C_Q means little. Q is 2.85783 for ²H, −25.58 for ¹⁷O, 772 for ¹¹⁵In, 107 for ⁷¹Ga and 122 for ⁶⁷Zn, in mb (Pyykkö, Mol. Phys. 116, 1328, 2018), the last good to 8%. The cores are frozen, so their polarisation is left out. The atoms described are any H, any hydroxyl's O, the nearest metal to any H on metal and, where electrons are trapped, the nearby metal or pair of metals whose spheres gain most s electrons in r²SCAN. Beside an H, those must also match the metals that hold the electrons in our DFT code. If that leaves no O or no metal, the most changed one is added, which is that within 4 Å whose 1s level the defect moves most, up or down. In, Ga and Zn count as bonded to O within 2.65, 2.35 and 2.5 Å, and to H within 2.45, 2.2 and 2.25, and H to O within 1.3.", "film's_making": "The film is modelled by 8 cubic, periodic and stoichiometric cells of 174 atoms, with no surface and no hydrogen of their own. A learned potential cooled each from a melt, at 10 K/ps from 1,900 to 700 K, at no pressure. r²SCAN relaxed the cells to zero pressure, though a cube keeps a shear stress of about 1 GPa, and aged them: it put a vacancy (neutral, and +2) or a proton at each O, or a hydride beside each metal atom, relaxed, undid that and relaxed again, and kept any form that was over 0.04 eV lower with no O–O or metal–metal bond. A wider search can still find lower ones. A sputtered or ALD film isn't made so, and its structure may differ.", "known_errors": "Against PySCF's r²SCAN with all electrons in 11 small molecules, the gradients at In, Ga and Zn were on average 10 to 12% too small with the usual potentials, and 2 to 4% with semicore ones, which free the next s and p shells. With either they were about 4% too small at O, and 3% too large at H. In four cells of amorphous InGaZnO₄, semicore potentials raised In's by 10%, Ga's by 9% and Zn's by 4%. No value here is corrected for that. In five defects' cells with the usual potentials, a cutoff of 600 eV or four k-points moved an element's in r²SCAN by under 1% on average. No larger cell was tried, and no second code has repeated a film.", "lab_check": "Against seven measured couplings of Zn, Ga and O in crystalline oxides and hydroxides, r²SCAN's median miss was 20%, which misses our bar of 15%, LAK's 20% and HSE06's 18%. r²SCAN's were 20 to 26% too small at three Ga, 43% at the one Zn, and up to 17% too large at three O. With semicore potentials, which we tried afterwards, its median miss was 18%. We found none at In or H, or in a film.", "series": "Quadrupole couplings: added H atoms in amorphous In–Ga–Zn oxide (In:Ga:Zn = 2:3:1)", "cell": {"name": "cell 8, site 137", "atoms_with_no_defect": "In24 Ga36 Zn12 O102", "side_Å": 12.92, "film's_density_g/cm³": 5.81}, "charge": "−1", "hydrogen_is": "a hydroxyl", "atoms_within_4_Å_of_the_defect_or_described_below,_by_their_numbers_in_this_cell,_xyz_in_Å": "H 174: 0.00 0.00 0.00; O 151: 0.94 0.24 0.22; O 153: -1.67 -0.37 -0.37; Ga 47: 1.69 -1.51 0.30; Ga 55: -1.90 1.27 0.51; O 106: 0.58 -2.40 -0.91; Ga 25: -1.45 -0.80 -2.14; O 149: -1.12 2.34 -0.98; In 22: 1.52 1.31 -1.98; In 9: 1.17 1.82 1.87; O 124: 0.16 -0.25 -2.91; O 77: -2.17 -0.09 2.11; O 137: -0.96 2.42 1.67; O 170: 1.51 -1.88 2.08; In 5: -0.41 -1.39 2.86; O 98: -1.24 -2.69 1.40; O 76: 0.57 0.43 3.35; In 21: -3.06 -1.72 0.99; O 139: 2.76 -0.49 -2.35; Ga 42: -0.42 -3.70 0.14; O 112: 1.41 3.49 0.56; In 11: 1.49 -2.04 -2.88; O 80: 3.45 -1.69 -0.09; Ga 26: -0.12 3.83 -0.47", "about_this_form": ["Its H is bonded as at charge +1, and metals nearby trap the two further electrons. Except in Ga-rich films with no In, such forms nearly always lie over their site's form at +1 in HSE06, even with the Fermi level at the conduction edge."], "nuclei": [{"nucleus": "²H of atom 174", "is": "a hydroxyl's H", "neighbours_(and_how_many_O_each_metal_has)": "nearest O at 0.997 and 1.75 Å; its O has Ga at 1.91 Å (4 O), In at 2.29 Å (6 O), In at 2.52 Å (4 O)", "C_Q_MHz": {"r²SCAN": 0.201, "LAK": 0.199, "HSE06": 0.201}, "η": {"r²SCAN": 0.1, "LAK": 0.1, "HSE06": 0.1}}, {"nucleus": "¹⁷O of atom 151", "is": "a hydroxyl's O", "neighbours_(and_how_many_O_each_metal_has)": "Ga at 1.91 Å (4 O), In at 2.29 Å (6 O), In at 2.52 Å (4 O); H at 0.997 Å", "from_the_defect_Å": 1.0, "in_the_perfect_film": "Ga at 1.84 Å (4 O), In at 2.15 Å (6 O), In at 2.16 Å (6 O)", "moved_from_there_Å": 0.4, "in_the_perfect_film_in_r²SCAN": {"C_Q_MHz": 4.56, "η": 0.14}, "C_Q_MHz": {"r²SCAN": -4.73, "LAK": -5.11, "HSE06": 4.77}, "η": {"r²SCAN": 0.96, "LAK": 0.86, "HSE06": 0.99}}, {"nucleus": "¹¹⁵In of atom 22", "is": "a metal with a share of the trapped electrons", "neighbours": "O at 2.21, 2.26, 2.50 and 2.52 Å; nearest metal In at 2.91 Å", "from_the_defect_Å": 2.82, "in_the_perfect_film": "O at 2.08, 2.15, 2.16, 2.19, 2.39 and 2.47 Å; nearest metal Ga at 3.07 Å", "moved_from_there_Å": 0.39, "s_electrons_gained_in_r²SCAN": 0.33, "in_the_perfect_film_in_r²SCAN": {"C_Q_MHz": -252, "η": 0.6}, "C_Q_MHz": {"r²SCAN": -333, "LAK": -349, "HSE06": -349}, "η": {"r²SCAN": 0.14, "LAK": 0.14, "HSE06": 0.14}}], "other_atoms_within_4_Å": {"columns": "the atom (and its neighbours), its distance from the defect in Å, C_Q in MHz in the perfect film in r²SCAN, the same here in r²SCAN, LAK and HSE06, and η here in r²SCAN", "rows": ["O 153 (InGa2) 1.75 5.37 -4.60 -4.38 -4.77 0.62", "Ga 47 (4 O) 2.29 -7.4 18.0 18.2 18.8 0.11", "Ga 55 (5 O) 2.34 -19.8 -16.9 -17.0 -17.6 0.43", "O 106 (InGa2) 2.63 5.46 5.67 5.33 5.86 0.05", "Ga 25 (4 O) 2.71 -15.9 -12.5 12.4 -12.8 0.98", "O 149 (InGa2, was In2Ga2) 2.77 2.15 4.44 4.21 4.67 0.33", "In 9 (6 O) 2.86 167 -160 -160 -167 0.88", "O 124 (In2GaZn) 2.93 2.84 2.66 2.57 2.72 0.88", "O 77 (In2Ga2) 3.03 2.91 -1.85 -1.76 -1.92 0.89", "O 137 (In2Ga, was In2Ga2) 3.09 1.76 4.61 4.36 4.84 0.23", "O 170 (InGaZn) 3.18 4.87 4.78 4.56 4.91 0.40", "In 5 (5 O) 3.21 184 250 246 263 0.34", "O 98 (In2Ga) 3.28 5.27 5.35 5.03 5.55 0.62", "O 76 (In2Ga) 3.43 5.52 5.34 4.96 5.55 0.23", "In 21 (6 O) 3.65 -145 192 190 200 0.88", "O 139 (In3Ga) 3.65 3.07 2.41 2.25 2.48 0.52", "Ga 42 (4 O) 3.72 -20.1 18.9 19.2 19.6 0.83", "O 112 (In2Ga2) 3.81 3.54 3.49 3.36 3.64 0.53", "In 11 (6 O) 3.83 -188 -242 -241 -253 0.84", "O 80 (Ga3) 3.84 5.41 5.66 5.30 5.85 0.49", "Ga 26 (4 O, was 5 O) 3.86 -7.1 12.2 12.3 12.6 0.60"]}, "run_times": ["r²SCAN ground state, with core levels and field gradients, in VASP, 2 runs (174 to 175 atoms): 685 to 725 s each on 16 vCPUs (AMD EPYC, Intel Xeon).", "LAK ground state, with core levels and field gradients, in VASP (175 atoms): 731 s on 16 vCPUs (Intel Xeon).", "HSE06 ground state, with core levels and field gradients, in VASP (175 atoms): 2,861 s on 16 vCPUs (Intel Xeon)."]}